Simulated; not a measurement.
{"formula": "La4Pt2Au5", "space_group": "P2/m", "property": "orbital make-up of the electronic states", "method": {"name": "r²SCAN, with Löwdin's projections of the states", "program": "our DFT code", "known_error": "In our tests on 61 crystals, our DFT code and VASP agreed within 0.05 eV on a centre and 1 point on a share nine times in ten, but another choice of orbitals often changes a share by 10 to 60% of itself, and typically moves a centre by 0.1 eV, or by 0.3 for an early metal's d and 0.7 for a metal's p."}, "notes": ["Our DFT code projects the states on free atoms' orbitals, made orthogonal by Löwdin's method, and our own script averages over energy, so counts and shares are approximate.", "A shell's centre is the mean energy of the middle 80% of its filled states, over all its element's atoms, and its marks are the means around their 10% and 90% points. Its count includes its share of the bonds, so a formally empty shell has one too.", "Energies are from the Fermi level, and states are counted down to −12 eV, or −17 for La 5d. A shell may have gaps between its marks, so its centre is a mean and needn't be a level. Weight in a distant band can pull a mark far out, and the centre too.", "Densities of states are of both spins, and are converged to about 5%, except beside narrow peaks and in dips. Those at the Fermi level are averaged over about 0.1 eV, so beside a steep edge they take in its tail.", "The rest of the states lies in shells that aren't named, such as most elements' outer s, or in no orbital, as between the atoms. Most metals' empty p shells aren't projected on, so their neighbours' counts and shares take in part of that weight.", "The d shell of La is wide enough to take in part of the neighbours' states, so its weight in the filled states and at the Fermi level can be too high.", "The f shell of La is empty in the free atom, so its count is mixed in from other states, and its weight in the filled states and at the Fermi level depends much on the projection.", "These states are calculated without spin–orbit coupling, which would split Au 5d and Pt 5d."], "structure": {"cell": {"a": 7.502, "b": 3.947, "c": 9.174, "beta": 91.36}, "sites": [["La", "2m", 0.2572, 0, 0.6029], ["La", "2m", 0.2841, 0, 0.1456], ["Pt", "2n", 0.4386, 0.5, 0.358], ["Au", "1b", 0, 0.5, 0], ["Au", "2n", 0.0636, 0.5, 0.3508], ["Au", "2n", 0.3459, 0.5, 0.8823]], "relaxed_in": "r²SCAN", "starting_structure": "a calculated one from the Alexandria database"}, "values": {"filled_shells": {"La 5d": {"electrons_per_atom": 2.1, "centre_eV": -3.02, "lower_mark_eV": -5.7, "upper_mark_eV": -0.3}, "La 4f": {"electrons_per_atom": 0.2, "centre_eV": -2.72, "lower_mark_eV": -5.2, "upper_mark_eV": -0.2}, "Pt 5d": {"electrons_per_atom": 9.0, "centre_eV": -3.43, "lower_mark_eV": -5.2, "upper_mark_eV": -2.1}, "Au 5d": {"electrons_per_atom": 9.6, "centre_eV": -4.81, "lower_mark_eV": -5.7, "upper_mark_eV": -3.5}}, "states_at_the_fermi_level_per_eV_per_atom": 0.64, "mean_states_per_eV_per_atom_in_ranges_from_the_fermi_level": {"−1.5 to 0 eV": 0.34, "−0.3 to 0 eV": 0.54, "0 to 0.3 eV": 0.71, "0 to 1.5 eV": 0.83}, "shares_at_the_fermi_level_percent": {"La 5d": 57, "La 4f": 6, "Pt 5d": 5, "Au 5d": 4, "the rest": 28}, "states_at_the_fermi_level_per_eV_per_atom_of_its_element": {"La 5d": 1.0, "La 4f": 0.11, "Pt 5d": 0.17, "Au 5d": 0.059}}, "ground_state": {"method": "r²SCAN", "program": "our DFT code", "energy_above_hull_meV_per_atom": 28, "magnetic_order": "none"}, "notes_on_the_results": {"notes": ["Within 1.5 eV of the Fermi level the density of states, per eV and atom and averaged over about 0.1 eV, is highest (1.23) at the upper end of that range. Within 1.5 eV of the Fermi level it is lowest (0.22) at −1.15 eV."]}, "run_times": {"this_property": ["Our DFT code, r²SCAN single point with density of states (11 atoms, 180 k-points, 1,071-point k-mesh for the density of states): 50 s on 16 vCPUs (AMD EPYC)."]}}